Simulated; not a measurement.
{"formula": "Ca4Pd3Au", "space_group": "Pmm2", "property": "electric field gradients and quadrupole couplings", "method": {"name": "r²SCAN", "program": "our DFT code", "known_error": "These runs use's own PAW data, which differ from the ground state's."}, "notes": ["The gradients are for atoms at rest. Vzz is the tensor's principal value of largest size. A coupling is the size of eQVzz/h, for the isotope's tabulated quadrupole moment Q (Stone, IAEA, INDC(NDS)-0833, 2021). A site's number counts its element's sites in the structure's order.", "Spin–orbit coupling is left out, which can move the gradients at and beside Au. In our tests it moved some heavy elements' by next to nothing, and Bi's in Bi₂Se₃ by over half."], "caution": "Some of these results are doubtful; see the notes after them.", "values": {"sites": {"Ca1": {"Vzz_1e21_V_per_m2": 0.49, "asymmetry": 0.27, "isotope": "43Ca", "quadrupole_coupling_size_MHz": 0.482, "highest_NQR_line_MHz": 0.102}, "Ca2": {"Vzz_1e21_V_per_m2": -0.16, "asymmetry": 0.7, "isotope": "43Ca", "quadrupole_coupling_size_MHz": 0.161, "highest_NQR_line_MHz": 0.033}, "Ca3": {"Vzz_1e21_V_per_m2": -0.7, "asymmetry": 0.29, "isotope": "43Ca", "quadrupole_coupling_size_MHz": 0.688, "highest_NQR_line_MHz": 0.146}, "Ca4": {"Vzz_1e21_V_per_m2": -0.71, "asymmetry": 0.01, "isotope": "43Ca", "quadrupole_coupling_size_MHz": 0.701, "highest_NQR_line_MHz": 0.15}, "Pd1": {"Vzz_1e21_V_per_m2": 4.98, "asymmetry": 0.57, "isotope": "105Pd", "quadrupole_coupling_size_MHz": 79.4, "highest_NQR_line_MHz": 22.6}, "Pd2": {"Vzz_1e21_V_per_m2": 4.7, "asymmetry": 0.81, "isotope": "105Pd", "quadrupole_coupling_size_MHz": 75.1, "highest_NQR_line_MHz": 20.5}, "Pd3": {"Vzz_1e21_V_per_m2": 3.24, "asymmetry": 0.82, "isotope": "105Pd", "quadrupole_coupling_size_MHz": 51.7, "highest_NQR_line_MHz": 14.1}, "Au": {"Vzz_1e21_V_per_m2": 20.3, "asymmetry": 0.28, "Vzz_axis": "along a", "isotope": "197Au", "quadrupole_coupling_size_MHz": 269, "highest_NQR_line_MHz": 136}}}, "structure": {"cell": {"a": 3.957, "b": 4.426, "c": 10.836}, "sites": [["Ca", "1a", 0, 0, 0], ["Ca", "1b", 0, 0.5, 0.2892], ["Ca", "1c", 0.5, 0, 0.5057], ["Ca", "1d", 0.5, 0.5, 0.7775], ["Pd", "1a", 0, 0, 0.7202], ["Pd", "1b", 0, 0.5, 0.5661], ["Pd", "1c", 0.5, 0, 0.2215], ["Au", "1d", 0.5, 0.5, 0.0653]], "relaxed_in": "r²SCAN", "starting_structure": "a guess, made by putting other elements into another crystal's structure, and relaxing or resizing it with learned potentials"}, "ground_state": {"method": "r²SCAN", "program": "our DFT code", "energy_above_hull_meV_per_atom": 0, "magnetic_order": "none"}, "notes_on_the_results": {"notes": ["By Löwdin's projections in our DFT code, Au's d orbitals hold 9.71 electrons, and dxy + dx²−y² − (dxz + dyz)/2 − dz² is −0.01, with z along the axis of Vzz. These counts move charge from anions to cations, so they compare only between sites with like neighbours, and to about 0.03 electron. A positive imbalance makes Vzz more positive, but uneven p orbitals, which aren't counted, often outweigh it.", "The gradient at Pd1, Pd2 and Pd3 is what is left of large parts that cancel. In our repeats of gradients over 0.3 × 10²¹ V/m² that passed our other checks, our DFT code's and VASP's sizes differed by over a quarter at 3 of 36 sites of Pd.", "The gradient at Au is less sure than the known error says. Those of linear gold(I) were 11 to 38% too small, and those of square-planar gold(III) up to 1.9 mm/s off, most of all where the measured one is near zero.", "At Ca1, Ca2, Ca3, Ca4, Pd1, Pd2 and Pd3, a coarser mesh of k-points may change the gradient by up to a quarter, or by 0.04 × 10²¹ V/m² where it is small.", "Where the asymmetry is near 1, Vzz's sign and axis say little.", "The remaining notes are on the crystal's structure and ground state.", "Learned potentials relaxed some other structures of this formula and put them higher, and DFT didn't calculate them, so one may still be lower."]}, "run_times": {"this_property": ["Our DFT code, r²SCAN single point with electric field gradients (8 atoms, 2,100 k-points): 6.7 min on 4 vCPUs (Intel Xeon).", "Our DFT code, r²SCAN single point with electric field gradients on a coarser k-mesh as a check (8 atoms, 1,040 k-points): 1.8 min on 4 vCPUs (Intel Xeon).", "Our DFT code, r²SCAN single point (8 atoms, 432 k-points): 53 s on 4 vCPUs (AMD EPYC).", "Together these used 37 vCPU-minutes."]}}